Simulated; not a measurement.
{"material": "amorphous As₅₀Sb₁₀Sn₁₀Te₃₀", "nominal_atomic_percent": {"As": 50.0, "Sb": 10.0, "Sn": 10.0, "Te": 30.0}, "how_its_cells_were_made": "A learned potential (a NEP) cooled 6 melts of about 100 atoms (starting temperature 1200 K) at 0.7 K/ps, under 0.3 GPa, and another, PET-MAD, annealed them. VASP, in r²SCAN+rVV10 without spin, then relaxed each glass's atoms and volume at 0 K. The melts were cooled under a load, which was chosen to bring six trial glasses near their measured densities. So fast a quench leaves more disorder than a real glass has, and the composition may really crystallise or unmix.", "cell": "Number 2 of 6. One cell's values scatter about the glass's.", "atoms_in_the_cell": {"As": 50, "Sb": 10, "Sn": 10, "Te": 30}, "structure": {"method": "A learned potential's quench, last relaxed in r²SCAN+rVV10 by our DFT code.", "cubic_cell_side_angstrom": 14.483, "positions_angstrom": {"As": [[4.53, 11.87, 5.27], [2.03, 13.28, 8.23], [3.01, 0.33, 6.5], [12.85, 14.48, 4.86], [7.2, 2.79, 0.46], [5.73, 9.17, 9.32], [9.19, 8.91, 8.02], [7.95, 9.21, 0.8], [4.03, 3.66, 7.51], [9.38, 8.02, 13.58], [12.2, 6.15, 10.08], [9.52, 4.54, 5.56], [5.22, 7.18, 7.92], [1.14, 11.79, 6.37], [11.32, 8.05, 6.93], [10.16, 2.22, 6.12], [4.17, 12.09, 8.58], [4.63, 8.68, 0.51], [7.82, 5.98, 10.01], [10.81, 11.36, 6.23], [1.75, 3.07, 8.27], [9.43, 5.85, 1.67], [14.26, 4.82, 10.34], [13.21, 4.59, 6.63], [13.03, 5.4, 3.03], [14.47, 6.02, 4.94], [3.34, 9.84, 9.26], [13.08, 8.04, 8.65], [13.69, 0.47, 7.14], [11.02, 5.65, 7.44], [7.25, 7.09, 1.93], [0.62, 5.27, 8.09], [7.57, 6.46, 7.61], [7.48, 12.04, 8.15], [3.58, 5.52, 5.92], [8.29, 9.22, 11.72], [6.02, 8.18, 11.56], [9.6, 7.78, 10.2], [9.93, 11.25, 8.56], [4.63, 13.01, 10.83], [2.44, 13.17, 4.74], [1.88, 4.4, 4.37], [1.06, 1.86, 6.23], [14.05, 7.0, 1.48], [5.14, 10.08, 12.9], [9.71, 10.08, 2.32], [10.75, 13.81, 5.97], [12.01, 2.31, 4.49], [5.78, 5.14, 4.71], [7.24, 4.25, 6.63]], "Sb": [[8.34, 3.68, 2.84], [13.34, 10.38, 13.87], [2.89, 9.8, 5.89], [2.21, 1.36, 1.05], [9.54, 12.48, 1.04], [6.33, 0.64, 1.81], [11.99, 2.34, 8.11], [12.0, 9.87, 10.3], [13.55, 13.29, 12.1], [14.24, 12.13, 1.55]], "Sn": [[12.09, 8.91, 1.69], [9.04, 13.61, 3.88], [3.35, 12.58, 1.55], [7.86, 1.16, 10.78], [2.03, 1.35, 11.43], [5.26, 4.76, 1.52], [10.43, 3.82, 12.48], [1.3, 5.14, 14.42], [13.17, 7.73, 12.09], [1.3, 8.73, 3.53]], "Te": [[9.01, 1.35, 13.54], [4.39, 5.29, 9.58], [8.2, 5.59, 13.32], [4.12, 2.1, 3.05], [4.24, 6.46, 13.74], [13.61, 1.45, 10.96], [6.79, 0.41, 5.09], [9.22, 3.79, 9.78], [10.86, 7.02, 3.72], [1.29, 6.81, 11.35], [2.86, 6.04, 2.53], [14.13, 11.64, 9.86], [10.52, 1.97, 2.3], [13.38, 10.54, 3.76], [3.33, 2.96, 13.44], [12.46, 5.85, 14.08], [5.61, 11.43, 2.92], [10.76, 11.16, 13.1], [1.75, 13.46, 12.98], [4.57, 1.09, 10.1], [2.74, 9.92, 11.85], [12.04, 13.82, 1.34], [7.86, 0.1, 7.62], [5.29, 13.76, 14.11], [7.21, 12.46, 10.84], [8.41, 11.03, 5.19], [10.75, 0.48, 10.13], [0.01, 2.91, 1.72], [6.77, 7.61, 4.44], [2.19, 9.8, 0.85]]}}, "density": {"method": "The volume that VASP's r²SCAN+rVV10 gave after the learned potential's quench.", "known_error": "It was about 4% under the measured density in 32 chalcogenide glasses and films.", "g_per_cm3": 5.45}, "thermal_conductivity": {"method": "Calculated by the harmonic theory of Allen and Feldman, in r²SCAN+rVV10 without spin, by our plane-wave PAW DFT code. That relaxed the cell's atoms again at its volume, to 0.003 eV/Å, and found its force constants by perturbation theory, at 300 eV and Γ. They were interpolated to 4×4×4 wavevectors. The long-ranged forces of the Born charges are left out in this cell, and the levels there are smeared by 0.05 eV. A mode's diffusivity sums its couplings to the others by the heat flux, and we gave that sum's delta function a Gaussian's standard deviation of 0.35 meV, which is four spacings of the lower half of the modes. The modes have Bose–Einstein statistics, and the structure is frozen at every temperature. Anharmonicity, the long free paths of sound waves, any electrons' heat and a film's interfaces are left out.", "known_error": "It usually reads low, and it failed its check on changes. For about 35 chalcogenide glasses and films at room temperature, it gave a median of about 0.75 of the measured value, and 0.6 to 1.15 for eight in ten. Most bulk selenides read about 0.7, as did Ge₂Sb₂Te₅, the best-measured film, while one laboratory's films and two Te-rich glasses mostly read high. It followed the changes among bulk Ge–Ga–Se glasses, but among like tellurides it did worse than assuming none. Other temperatures are unchecked, and many such glasses soften or crystallise below 600 K.", "at_300_k_w_per_m_k": 0.161, "along_x_y_and_z_at_300_k_w_per_m_k": [0.162, 0.163, 0.159], "by_temperature_w_per_m_k": {"100 K": 0.149, "150 K": 0.156, "200 K": 0.159, "250 K": 0.16, "300 K": 0.161, "400 K": 0.162, "500 K": 0.163, "600 K": 0.163}, "notes_on_the_results": {"cautions": ["Its response to a field was very uneven, or off by over 10% by the program's estimate, so it was run again without the field."]}}, "run_times": ["r²SCAN+rVV10 relaxation, perturbation theory with a field and Allen–Feldman sums in our DFT code (100 atoms): 1,038 s on 16 vCPUs (AMD EPYC).", "r²SCAN+rVV10 relaxation, perturbation theory and Allen–Feldman sums in our DFT code (100 atoms): 1,020 s on 16 vCPUs (AMD EPYC)."]}